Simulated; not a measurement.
{"formula": "Ag2HgSiS4", "space_group": "I-42m", "property": "relaxed structure and formation energy", "method": {"name": "r²SCAN", "program": "dft", "known_error": "On compounds other than oxides and halides in our tests, it missed measured formation enthalpies by 0.06 eV per atom and volumes by 1.6% on average. Its competing phases and elements may have used any of our builds. Put on one zero, their energies agreed within 0.13 meV per atom in nine of ten, but about one magnetic run in fifty ended in another state."}, "notes": ["A learned potential took the relaxation's first steps, and DFT finished it. No distortion of lower symmetry was looked for, except any that an order of spins or orbitals brings, so the crystal may be unstable against one.", "The values with spin–orbit coupling rest on a further run, with no atom moved. All the others leave it out.", "The hull is built from a list of measured and predicted phases of these elements, in the same method. Most of those were relaxed by a learned potential and then loosely by DFT, which in a few left the potential's cell as it was.", "In our tests the cohesive energies of 22 transition metals missed by 0.4 eV per atom on average, and a compound carries its elements' errors in proportion.", "r²SCAN puts Cu's and Ag's filled d levels too high, so such a compound's gap is typically 0.6 to 1.1 eV too narrow, and can close."], "values": {"formation_energy_eV_per_atom": -0.415, "energy_above_hull_meV_per_atom": 10, "cohesive_energy_eV_per_atom": 3.25, "band_gap_eV": 0.81, "gap_is_direct": false, "least_direct_gap_eV": 0.98, "density_g_per_cm3": 5.3, "volume_Å3_per_atom": 22.41, "magnetic_order": "none", "formation_energy_with_spin_orbit_eV_per_atom": -0.416, "band_gap_with_spin_orbit_eV": 0.81, "least_direct_gap_with_spin_orbit_eV": 0.95, "dimensions_of_bonding": 3, "is_polar": false, "nearest_neighbours_Å": {"Si–S": 2.14, "Ag–S": 2.54, "Hg–S": 2.59}, "neighbours": {"Ag": "4 S at 2.54 Å [AgS₄ tetrahedron, angles 103 to 113°]", "Hg": "4 S at 2.59 Å [HgS₄ tetrahedron, angles 105 to 120°]", "Si": "4 S at 2.14 Å [SiS₄ tetrahedron, angles 105 to 112°]", "S": "1 Si at 2.14 Å, 2 Ag at 2.54 Å and 1 Hg at 2.59 Å"}, "shortest_distances_of_other_pairs_Å": {"Ag–Ag": 3.94, "Hg–Si": 3.94}, "lowest_mixture_of_other_formulas": [{"formula": "Ag4HgSi2S7", "space_group": "Cc", "share_of_atoms": 0.875, "formation_energy_eV_per_atom": -0.442, "structure_is_by_analogy": true}, {"formula": "HgS", "space_group": "P3_221", "share_of_atoms": 0.125, "formation_energy_eV_per_atom": -0.24, "structure_is_from": "the Materials Project"}], "energy_above_that_mixture_meV_per_atom": 2}, "structure": {"cell": {"a": 5.567, "c": 11.573}, "sites": [["Ag", "4d", 0, 0.5, 0.25], ["Hg", "2a", 0, 0, 0], ["Si", "2b", 0, 0, 0.5], ["S", "8i", 0.2155, 0.2155, 0.3873]], "relaxed_in": "r²SCAN", "before_relaxation": {"source": "a calculated one, made by putting other elements into a structure from the Materials Project or the Crystallography Open Database and relaxing it with the learned potential PET-OMat", "space_group": "I-42m", "cell": {"a": 5.634, "c": 11.588}, "sites": [["Ag", "4d", 0, 0.5, 0.25], ["Hg", "2a", 0, 0, 0], ["Si", "2b", 0, 0, 0.5], ["S", "8i", 0.2145, 0.2145, 0.3864]]}}, "notes_on_the_results": {"notes": ["Through its 4 S, Ag shares corners with 4 Ag (Ag–S–Ag 101°), 4 Hg and 4 Si. Through its 4 S, Hg shares corners with 8 Ag and 4 Si. Through its 4 S, Si shares corners with 8 Ag and 4 Hg.", "The formation energy is relative to fcc Ag, solid Hg, diamond Si and orthorhombic S₈.", "The crystal lies 10 meV per atom above another structure of this formula, one built by analogy with a form of Cu₂HgSiS₄, in space group Pmn2_1. That structure has a formation energy of −0.425 eV per atom and 22.4 Å³ per atom, and is listed with 16 atoms in its primitive cell. On its own mesh of k-points, that structure's gap is 0.9 eV in r²SCAN (a full calculation, which looks between those k-points, may find it up to 1 eV narrower, or closed).", "No moments survive from a start with parallel spins.", "The band gap is indirect, from the zone-boundary point k = (0.5, 0.5, 0.5) to Γ. The least direct gap lies at Γ. Here k is in the reciprocal axes of the conventional cell."]}, "run_times": {"relaxation_and_ground_state": ["r²SCAN single point, 4 runs (8 atoms): from 5 s (75 k-points) to 9 s (256 k-points) on 4 vCPUs (AMD EPYC), summing to 30 s.", "r²SCAN relaxation (8 atoms, 147 k-points, 6 steps): 12 s on 4 vCPUs (AMD EPYC).", "r²SCAN single point with band energies, 2 runs (8 atoms, 147 k-points): 7 s (bands at 13 k-points) and 11 s (bands at 71 k-points) on 4 vCPUs (AMD EPYC).", "r²SCAN+SOC single point with band energies (8 atoms, 75 k-points, bands at 8 k-points): 12 s on 4 vCPUs (AMD EPYC).", "Together these used 4.8 vCPU-minutes."]}}